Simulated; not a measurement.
{"fragment": "IrF6", "formula": "IrF6", "covered_by": "H*, 8 in the cell, or 7.8 a nm²", "face": "IrAl(110)", "about": "Part of a network of reactions for the thermal atomic layer deposition of IrAl on itself. The slab was cut from the crystal at rev-vdW-DF2's lattice (a = 3.006 Å), and is 6.5 Å thick, with its lowest 50% of atoms held and Al and Ir outermost. In rev-vdW-DF2 it had the lowest surface energy, by only 1 to 3%, of 8 endings of 5 low-index faces that aren't polar, each in its smallest cell, at chemical potentials midway between those of the film's equilibria with its two neighbouring solids. In rev-vdW-DF2's tests of this slab with Cl, CO and an adatom, a finer k-mesh than the energies' moved an energy of adsorption by up to 0.04 eV (2.2%), a wider cell (where the site was the same) by 0.02 eV (1.0%), and more held layers by 0.08 eV (4.1%), where the percentages are of those energies' mean size.", "method": "Plane-wave PAW DFT in our DFT code. rev-vdW-DF2 made the structures and vibrations, from starts that learned potentials proposed, and r²SCAN+rVV10, optB88-vdW and RPBE are single points on those structures. optB88-vdW is close kin to rev-vdW-DF2, so their agreement shows little. RPBE has no dispersion, so it binds large fragments too weakly, to the slab and to each other. A star marks what is adsorbed. Energies are electronic, with no zero-point energy unless they say so. PET-MAD ran with D3 dispersion. The slab is Al32Ir32, with its lowest 32 atoms held, in a cell of 1.02 nm² by 22.5 Å, with a dipole correction. Its k-mesh is 2×2 shifted for structures and 3×3 for energies, which are extrapolated from a Gaussian smearing of 0.2 eV. Each energy had a search for lower electronic states. rev-vdW-DF2's also tested for a magnet, and the other methods have spin only where it found one. In a bond or a structure the slab's atoms are marked (s) and the layer's (l), and z is from the slab's highest atom under the layer alone. Atoms count as bonded within 1.22 times the sum of their covalent radii plus 0.1 Å, and hollows of different stacking aren't told apart. Wavenumbers are with the slab held still, so by the reduced mass the stretch of a bond to one of its atoms is too low, by up to about half where that atom is much the lighter. The layer is held still too, so the stretch of a heavy atom's bond to one of its light atoms can be several times too low. The layer's copies are spectators, and whatever the equation names is added to them. Every structure has that same count, which stay whole on the slab but are arranged anew, and its energy is taken against the layer alone, as its own search arranged it, which needn't be the lowest way. What is added can squeeze the spectators into the rest of a small cell, which can cost more than on a wide face at this coverage. Only a metal atom that is added, bare or in a complex, may bond to spectators, and not if one of its ligands is their like. Any other bond to one counts as another species, and so as another step. Whether such a layer would form, or last at a process's temperature, isn't tested here.", "the_layer_alone_in_rev-vdW-DF2": {"copies_by_their_bonds": {"H to 1 Ir": 8}}, "known_errors": ["Against 9 binding energies of H, O and small molecules on Ru, Rh and Ir, derived from measurements, the mean absolute error was 0.33 eV (29% of the mean size) in rev-vdW-DF2, 0.49 (43%) in r²SCAN+rVV10, 0.33 (29%) in optB88-vdW and 0.29 (25%) in RPBE. In rev-vdW-DF2, all of them were too strong. RPBE's error is mostly that of NH₃ and two alkanes, which it binds too weakly or not at all. In rev-vdW-DF2, 7 differences between them of over 0.2 eV (0.61 on average) were 25% off, and 100% had the right sign. So rev-vdW-DF2 missed our pass mark (0.2 eV and 25%, with differences under 50% off and 85% right in sign). Trends between faces are barely tested. No measured case had a halogen, a precursor or a large ligand, or was on Mo or a compound.", "In all 26 whole reactions that were checked against tabulated enthalpies (of metal halides, carbonyls and RuO₄), all four methods put the way from the gaseous precursor to the film too far uphill, by a mean 1.6 to 1.9 eV a molecule (47% to 57% of the mean size). Their spread doesn't show this error, and how it's shared among the steps is unknown.", "That check is of clean faces. Among spectators only two values were checked, water's binding among O on Ru and CO's barrier to burning among O on Rh (with 0.44 of a layer, against the measured 0.5), and the mean absolute error was 0.18 eV (20% of the mean size) in rev-vdW-DF2, 0.33 (37%) in r²SCAN+rVV10, 0.18 (21%) in optB88-vdW and 0.27 (30%) in RPBE. These are too few for a pass.", "A lower arrangement may exist. A fragment that is no step's reactant has seldom had such a start.", "Of 161 random states and tops on covered faces, a search twice as long from another seed found one lower by over 0.1 eV for 29 (18%), by 1.12 eV at most, and only a higher one for 25. It found one for 1 of the 2 that had none.", "In 14 random cases with no spin in the narrower cells, VASP's r²SCAN+rVV10 gave the saddles' heights over their two ends within 0.008 eV of this program's on average (1.0% of their mean size), and 0.04 eV at worst."], "search": "The learned potential PET-MAD relaxed 56 starts, and then 32 changes to the lowest. The starts brought the free molecule down onto the layer or into a hole in it, or took its poses from the clean face, so a lower form may lie behind a barrier. Some were set aside, as it broke up (5 starts). Another learned potential relaxed the lowest again. DFT relaxed 6 of the proposed structures. The given state is from one that was taken from the path of a step.", "reaction": "IrF6(g) → IrF6*", "its_energy_eV": {"covered": {"rev-vdW-DF2": -4.27, "r²SCAN+rVV10": -4.53, "optB88-vdW": -4.69, "RPBE": -2.7, "range": "1.99 eV, 49% of their mean size (0.42 eV without RPBE)", "signs": "agree"}}, "entrance": "PET-MAD pressed the molecule through the layer onto the slab and lifted it off in several ways, and DFT relaxed only the highest point of the lowest one or two, with the height of its centre held and springs that keep its bonds from stretching far, which can raise it. A point whose layer then moved by over 0.8 Å is passed over, so the easiest way in may be lower. It lay 1.8 Å from the slab, and at -1.87 eV against the free molecule in rev-vdW-DF2. So no clear barrier over the gas was seen, but the potential may hide one further in. In rev-vdW-DF2 it takes 0.7 eV/Å to hold it there, so it's on a steep slope, and the top lies elsewhere. The layer moved by up to 0.7 Å in that relaxation, so a point further in may lie higher.", "in_rev-vdW-DF2": {"bonded": "Ir to 1 Ir; F to 1 Al (×4)", "bonds_to_the_slab_Å": {"Ir1–Ir(s)": [2.71], "F2–Al(s)": [1.87], "F3–Al(s)": [1.75], "F5–Al(s)": [1.74], "F7–Al(s)": [1.86]}, "own_bonds_Å": {"Ir1–F2": 2.08, "Ir1–F3": 2.27, "Ir1–F4": 1.89, "Ir1–F5": 2.29, "Ir1–F6": 1.89, "Ir1–F7": 2.08}, "bader_charge_e": -2.37, "bader_charges_e": {"Ir1": 1.67, "F2": -0.74, "F3": -0.8, "F4": -0.48, "F5": -0.8, "F6": -0.48, "F7": -0.74}, "work_function_eV": {"the_layer_alone": 5.13, "with_it": 6.6}, "to_the_nearest_spectators_Å": ["F3–H(l) 2.21", "F5–H(l) 2.39", "F3–H(l) 2.43"], "structure_Å": "Ir1 0.00 0.00 2.43; F2 -2.07 -0.11 2.27; F3 -0.65 2.06 1.72; F4 0.07 -1.29 3.82; F5 0.71 -2.07 1.77; F6 -0.14 1.29 3.81; F7 2.08 0.11 2.31; Ir(s) 0.03 -0.01 -0.28; Al(s) -2.61 -0.09 0.48; Al(s) -0.81 2.52 0.04; Al(s) 0.87 -2.49 0.08; Al(s) 2.62 0.03 0.53; H(l) -2.80 1.96 1.18; H(l) -1.53 -2.74 1.27; H(l) 1.67 2.66 1.30"}, "notes": ["So that value says nothing of the layer's effect, and isn't given."], "doubts": ["Some of these results are doubtful; see the notes after them."], "notes_on_the_results": {"doubts": ["In rev-vdW-DF2 1 of 6 starts of IrF6* didn't stay as they were. The lowest of those became IrF5* + F*, 1.01 eV below the given state, which may be short-lived."]}, "run_times": ["a search for a fragment's layers with the learned potential PET-MAD (88 atoms): 1,201 s on 16 vCPUs (AMD EPYC).", "anneals by molecular dynamics, and relaxations with a learned potential, and not DFT (72 atoms): 84 s on one shared H100.", "relaxations with a learned potential, and not DFT, 2 runs (72 to 79 atoms): 2 s each on one shared H100.", "rev-vdW-DF2 relaxation of a slab in our DFT code, 11 runs (72 to 79 atoms): 42 to 489 s each on 16 vCPUs (AMD EPYC, Intel Xeon).", "rev-vdW-DF2 single point on a slab in our DFT code, with a search for lower electronic states, 6 runs (72 to 79 atoms): 23 to 556 s each on 16 vCPUs (AMD EPYC, Intel Xeon).", "a search for a fragment's poses with the learned potential PET-MAD (71 atoms): 830 s on 16 vCPUs (AMD EPYC).", "a search for a fragment's poses among spectators with the learned potential PET-MAD (79 atoms): 948 s on 16 vCPUs (Intel Xeon).", "r²SCAN+rVV10 single point on a slab in our DFT code, with a search for lower electronic states, 4 runs (72 to 79 atoms): 123 to 570 s each on 16 vCPUs (AMD EPYC, Intel Xeon).", "optB88-vdW single point on a slab in our DFT code, with a search for lower electronic states, 4 runs (72 to 79 atoms): 37 to 222 s each on 16 vCPUs (AMD EPYC, Intel Xeon).", "RPBE single point on a slab in our DFT code, with a search for lower electronic states, 4 runs (72 to 79 atoms): 29 to 126 s each on 16 vCPUs (AMD EPYC, Intel Xeon).", "rev-vdW-DF2 force constants of an adsorbate by finite differences in our DFT code, 2 runs (79 atoms): 164 to 324 s each on 16 vCPUs (AMD EPYC).", "rev-vdW-DF2 relaxation with a molecule's height held in our DFT code, with the learned potential PET-MAD choosing the steps (79 atoms): 475 s on 16 vCPUs (Intel Xeon)."]}